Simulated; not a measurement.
{"formula": "NbPt3", "space_group": "P2_1/m", "property": "relaxed structure and ground state", "method": {"name": "LDA", "program": "dft", "in_general": "The crystal is relaxed with density functional theory in a plane-wave PAW code, using LDA, the local density approximation, with spin. DFT starts from a learned potential's guess (PET-MAD or PET-OMat) where that lies near the starting structure, and from the starting structure too where the guess goes far. A few collinear magnetic orders are tried wherever a moment survives, and the relaxation keeps the starting symmetry unless such an order lowers it. All this is at 0 K, for perfectly ordered crystals, without zero-point energy, spin–orbit coupling, a Hubbard U or long-range dispersion forces.", "caveats": ["Its PAW files were made for PBE, and in tests two programs' LDA formation energies typically differed by 0.01 eV per atom, and by 0.02 in oxides."]}, "values": {"volume_Å3_per_atom": 15.11, "density_g_per_cm3": 18.63, "formation_energy_eV_per_atom": -0.703, "band_gap_eV": 0.0, "magnetic_order": "none"}, "structure": {"cell": {"a": 4.843, "b": 5.505, "c": 9.229, "beta": 100.71}, "sites": [["Nb", "2e", 0.1199, 0.25, 0.3775], ["Nb", "2e", 0.2877, 0.25, 0.8728], ["Pt", "2e", 0.7076, 0.25, 0.1281], ["Pt", "2e", 0.8901, 0.25, 0.6242], ["Pt", "4f", 0.2081, 0.0015, 0.1229], ["Pt", "4f", 0.381, 0.5009, 0.626]], "relaxed_in": "LDA", "starting_structure": "a calculated one from the Materials Project", "before_relaxation": {"space_group": "P2_1/m", "cell": {"a": 4.908, "b": 5.582, "c": 9.37, "beta": 100.65}, "sites": [["Nb", "2e", 0.1201, 0.25, 0.3779], ["Nb", "2e", 0.2867, 0.25, 0.8724], ["Pt", "2e", 0.7069, 0.25, 0.1278], ["Pt", "2e", 0.8907, 0.25, 0.6246], ["Pt", "4f", 0.2083, 0.0016, 0.1228], ["Pt", "4f", 0.3809, 0.5009, 0.6259]]}}, "notes_on_the_results": {"notes": ["Relaxed NbPt₃: space group P2_1/m, 16 atoms in the primitive cell, 15.11 Å³ per atom, 18.63 g/cm³", "Neighbours: Nb1 has 12 Pt at 2.71 to 2.82 Å [anticuboctahedron]. Nb2 has 12 Pt at 2.71 to 2.81 Å [cuboctahedron]. Pt1 has 4 Nb (3 at 2.75 and 1 at 2.81 Å) and 8 Pt (2 at 2.75, 2 at 2.77 and 4 at 2.79 Å) [cuboctahedron]. Pt2 has 4 Nb (2 at 2.71 and 2 at 2.75 Å) and 8 Pt (2 at 2.75, 2 at 2.79 and 4 at 2.83 Å) [anticuboctahedron]. Pt3 has 8 Pt at 2.74 to 2.83 Å and 4 Nb at 2.77 to 2.82 Å [cuboctahedron]. Pt4 has 8 Pt at 2.74 to 2.83 Å and 4 Nb (2 at 2.77 and 2 at 2.78 Å) [anticuboctahedron]. The shortest Nb–Nb distance is 3.87 Å.", "Formation energy: −0.703 eV per atom, from bcc Nb (space group Im-3m) and fcc Pt (space group Fm-3m).", "Magnetism: no moments. No lower state came from starting with parallel or opposed spins.", "Band gap (LDA): none, so it is a metal. The density of states at the Fermi level, averaged over about 0.1 eV, is 0.44 per eV per atom."]}, "run_times": {"this_calculation": ["LDA single point, 2 runs (16 atoms): 12 s (144 k-points, light settings) and 14 s (48 k-points, spin-polarised) on 4 vCPUs (AMD EPYC).", "LDA single point, 9 runs: from 7 s (16 atoms, 144 k-points, spin-polarised, light settings) to 26 s (32 atoms, 72 k-points, spin-polarised, light settings) on 16 vCPUs, summing to 2.3 min.", "LDA relaxation (16 atoms, 168 k-points, 5 steps): 10 s on 16 vCPUs (AMD EPYC).", "LDA single point with band energies (16 atoms, 192 k-points, bands at 276 k-points): 21 s on 16 vCPUs (AMD EPYC).", "Together these used 46 vCPU-minutes."]}}